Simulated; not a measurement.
{"formula": "Cs2NbBr4F2", "space_group": "C2/m", "property": "electric field gradients and quadrupole couplings", "method": {"name": "r²SCAN+rVV10", "program": "dft", "known_error": "In our tests on 74 crystals, none a known magnet or with a U, 83 quadrupole couplings lay typically 10% from the measured ones, but small ones can be far off, and in four salts with nearly degenerate d orbitals Fe's Mössbauer splittings were mostly 1.6 to 3 times too large."}, "notes": ["The gradients are for atoms at rest. Vzz is the tensor's principal value of largest size. A coupling is the size of eQVzz/h, for the isotope's tabulated quadrupole moment Q (Stone, IAEA, INDC(NDS)-0833, 2021). A site's number counts its element's sites in the structure's order.", "The gradients are those of the magnetic state, whose order, uneven filling of the orbitals or slight distortion can give a site a gradient or an asymmetry that the structure's symmetry forbids. Where it makes a site's atoms differ, the largest is given. An NQR line leaves out the hyperfine field of that order, which would split it.", "The remaining notes are on the crystal's structure and ground state.", "Without a U, the gap in r²SCAN+rVV10 of a compound with moments on an open d shell can be several times too narrow.", "r²SCAN+rVV10 can choose the wrong magnetic order, or give one to a crystal that really has none."], "values": {"sites": {"Cs": {"Vzz_1e21_V_per_m2": -1.88, "asymmetry": 0.7, "isotope": "133Cs", "quadrupole_coupling_size_MHz": 0.156, "highest_NQR_line_MHz": 0.032}, "Nb": {"Vzz_1e21_V_per_m2": -5.44, "asymmetry": 0.13, "isotope": "93Nb", "quadrupole_coupling_size_MHz": 42.1, "highest_NQR_line_MHz": 7.0}, "Br1": {"Vzz_1e21_V_per_m2": 18.1, "asymmetry": 0.38, "Vzz_axis": "along b (towards a neighbouring Nb)", "isotope": "79Br", "quadrupole_coupling_size_MHz": 135, "highest_NQR_line_MHz": 69.2}, "Br2": {"Vzz_1e21_V_per_m2": 18.3, "asymmetry": 0.29, "Vzz_axis": "towards a neighbouring Nb", "isotope": "79Br", "quadrupole_coupling_size_MHz": 136, "highest_NQR_line_MHz": 69.2}, "F": {"Vzz_1e21_V_per_m2": 1.66, "asymmetry": 0.24}}}, "structure": {"cell": {"a": 9.865, "b": 10.727, "c": 7.298, "beta": 132.2}, "sites": [["Cs", "4g", 0, 0.2109, 0], ["Nb", "2c", 0, 0, 0.5], ["Br", "4h", 0, 0.2444, 0.5], ["Br", "4i", 0.288, 0, 0.9741], ["F", "4i", 0.1468, 0, 0.4169]], "relaxed_in": "r²SCAN+rVV10", "starting_structure": "a calculated one, made by putting other elements into a structure from the Materials Project or the Crystallography Open Database and relaxing it with the learned potential PET-OMat"}, "ground_state": {"method": "r²SCAN+rVV10", "program": "dft", "energy_above_hull_meV_per_atom": 3, "magnetic_order": "antiferromagnetic"}, "notes_on_the_results": {"notes": ["By Löwdin's projections, Br1's p orbital along the axis of Vzz holds 1.69 electrons, and the two across it 1.82 each on average; Br2's p orbital along the axis of Vzz holds 1.69 electrons, and the two across it 1.82 each on average. These counts move charge from anions to cations, so they compare only between sites with like neighbours, and to about 0.03 electron. In our tests an imbalance of under 0.2 electron followed the gradient poorly."]}, "run_times": {"this_property": ["r²SCAN+rVV10 single point with electric field gradients (18 atoms, 64 k-points, spin-polarised): 43 s on 16 vCPUs (Intel Xeon).", "r²SCAN+rVV10 single point (18 atoms, 64 k-points, spin-polarised): 47 s on 16 vCPUs (Intel Xeon).", "Together these used 24 vCPU-minutes."]}}